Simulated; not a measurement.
{"material": "amorphous P₀.₈Ti₀.₂O₂.₄ on 4H-SiC", "family": "amorphous insulators on GaN and silicon carbide", "design": {"channel": "4H-SiC", "host": "P", "guest": "Ti", "share": 0.2, "nitrogen": 0}, "what": "one periodic stack of amorphous P₀.₈Ti₀.₂O₂.₄ and 4H-SiC(0001), with two interfaces", "formula": "Ti6C120H24O84P24Si120", "method": "Quenched from the melt with the learned potential PET-MAD, and partly relaxed in r²SCAN with the channel's inner planes held. The barriers use this stack's line-up, HSE06 edges for the channel, and dielectric-dependent PBE0 edges for the vibrating glass. The channel is two mirrored halves, whose backs are capped with hydrogen and face each other across a gap.", "check_against_measurements": {"summary": "Barriers for holes were compared with 18 photoemission values from three groups, mostly of simple oxides on GaN. A change of insulator within one group's values was 0.63 eV off, against 1.03 eV for predicting no change, but among the metal oxides alone it was hardly better than predicting no change. Barriers for electrons failed the same check (1.6 eV off, no better than no change), and oxynitrides, the interface's own dipole and the other properties are unchecked.", "properties": {"barrier for holes": {"bar": "missed, with an error in a change of 0.63 eV, where 0.5 was allowed and predicting no change gives 1.03", "least_change_taken_as_resolved": "0.65 eV"}}, "failed": {"barrier for electrons": "an error in a change of 1.63 eV, against a bar of 0.50 and 1.60 for predicting no change"}}, "known_limit": "Against 12 measured cases on GaN and SiC, ten of this method's conduction edges were within about 0.8 eV, as often high as low. MgO's was about 3 eV too low, and that of an oxide of Al and Ti 1.5 eV too high. So a change in the barrier for electrons between insulators was no better than predicting none.", "caveats": ["By our own rule, a cell is partly crystallised if its cations' strongest Bragg peak is over half a perfect crystal's. Glassy ones have 0.15 to 0.4 of it, and some lie between.", "The hybrid's gaps of these glasses can miss those of real films by about 2 eV either way. Silica's is 9.9 eV against a measured 8.9 (Afanas'ev and Stesmans, 2000), and MgO's barriers on GaN are 2.3 eV for holes and 0.1 for electrons, against a measured 1.2 and 2.8 (Supardan and colleagues, 2019)."], "quench_ps": 14.1, "partly_crystallised": false, "strongest_bragg_peak_of_the_cations": 0.301, "barriers_ev": {"electrons": 3.448, "holes": -0.046}, "r2scan_gap_at_one_k_point_ev": 0.171, "largest_force_left_ev_angstrom": 0.739, "structure_from_learned_potential": {"lattice_angstrom": [[9.228, 5.328, 0.0], [-9.228, 5.328, 0.0], [0.0, 0.0, 46.451]], "sites_fractional": [["Si", 0.0063, 0.5052, 0.5887], ["Si", 0.1611, 0.8349, 0.5891], ["Si", 0.9971, 0.9938, 0.589], ["Si", 0.1596, 0.3366, 0.5905], ["Si", 0.3401, 0.6683, 0.5893], ["Si", 0.3351, 0.1735, 0.5927], ["Si", 0.5015, 0.5082, 0.5899], ["Si", 0.6657, 0.8313, 0.5887], ["Si", 0.4958, 0.998, 0.5906], ["Si", 0.6764, 0.3318, 0.591], ["Si", 0.8348, 0.6693, 0.5878], ["Si", 0.8288, 0.1624, 0.5872], ["C", 0.1726, 0.6719, 0.5768], ["C", 0.3309, 0.004, 0.578], ["C", 0.1653, 0.169, 0.5791], ["C", 0.33, 0.4974, 0.5761], ["C", 0.5015, 0.8354, 0.5758], ["C", 0.506, 0.3376, 0.5796], ["C", 0.6678, 0.6677, 0.5752], ["C", 0.833, 0.998, 0.5763], ["C", 0.6627, 0.1636, 0.5758], ["C", 0.8362, 0.5012, 0.577], ["C", 0.999, 0.8331, 0.5737], ["C", 0.9957, 0.3334, 0.5757], ["Si", 0.1681, 0.6679, 0.5357], ["Si", 0.3328, 0.0011, 0.5363], ["Si", 0.1669, 0.1673, 0.5365], ["Si", 0.3324, 0.4993, 0.5356], ["Si", 0.5001, 0.8338, 0.5354], ["Si", 0.5013, 0.3339, 0.5367], ["Si", 0.6668, 0.6669, 0.5351], ["Si", 0.833, 0.9991, 0.5353], ["Si", 0.6654, 0.1661, 0.5354], ["Si", 0.8335, 0.4998, 0.5357], ["Si", 0.9999, 0.8334, 0.5344], ["Si", 0.9995, 0.3336, 0.5352], ["C", 0.1667, 0.5, 0.5223], ["C", 0.3333, 0.8333, 0.5223], ["C", 0.1667, 1.0, 0.5223], ["C", 0.3333, 0.3333, 0.5223], ["C", 0.5, 0.6667, 0.5223], ["C", 0.5, 0.1667, 0.5223], ["C", 0.6667, 0.5, 0.5223], ["C", 0.8333, 0.8333, 0.5223], ["C", 0.6667, 1.0, 0.5223], ["C", 0.8333, 0.3333, 0.5223], ["C", 0.0, 0.6667, 0.5223], ["C", 0.0, 0.1667, 0.5223], ["Si", 0.1667, 0.5, 0.4815], ["Si", 0.3333, 0.8333, 0.4815], ["Si", 0.1667, 1.0, 0.4815], ["Si", 0.3333, 0.3333, 0.4815], ["Si", 0.5, 0.6667, 0.4815], ["Si", 0.5, 0.1667, 0.4815], ["Si", 0.6667, 0.5, 0.4815], ["Si", 0.8333, 0.8333, 0.4815], ["Si", 0.6667, 1.0, 0.4815], ["Si", 0.8333, 0.3333, 0.4815], ["Si", 0.0, 0.6667, 0.4815], ["Si", 0.0, 0.1667, 0.4815], ["C", 0.1667, 0.6667, 0.468], ["C", 0.3333, 0.0, 0.468], ["C", 0.1667, 0.1667, 0.468], ["C", 0.3333, 0.5, 0.468], ["C", 0.5, 0.8333, 0.468], ["C", 0.5, 0.3333, 0.468], ["C", 0.6667, 0.6667, 0.468], ["C", 0.8333, 0.0, 0.468], ["C", 0.6667, 0.1667, 0.468], ["C", 0.8333, 0.5, 0.468], ["C", 0.0, 0.8333, 0.468], ["C", 0.0, 0.3333, 0.468], ["Si", 0.1667, 0.6667, 0.4273], ["Si", 0.3333, 0.0, 0.4273], ["Si", 0.1667, 0.1667, 0.4273], ["Si", 0.3333, 0.5, 0.4273], ["Si", 0.5, 0.8333, 0.4273], ["Si", 0.5, 0.3333, 0.4273], ["Si", 0.6667, 0.6667, 0.4273], ["Si", 0.8333, 0.0, 0.4273], ["Si", 0.6667, 0.1667, 0.4273], ["Si", 0.8333, 0.5, 0.4273], ["Si", 0.0, 0.8333, 0.4273], ["Si", 0.0, 0.3333, 0.4273], ["C", 1.0, 0.5, 0.4139], ["C", 0.1667, 0.8333, 0.4139], ["C", 0.0, 0.0, 0.4139], ["C", 0.1667, 0.3333, 0.4139], ["C", 0.3333, 0.6667, 0.4139], ["C", 0.3333, 0.1667, 0.4139], ["C", 0.5, 0.5, 0.4139], ["C", 0.6667, 0.8333, 0.4139], ["C", 0.5, 1.0, 0.4139], ["C", 0.6667, 0.3333, 0.4139], ["C", 0.8333, 0.6667, 0.4139], ["C", 0.8333, 0.1667, 0.4139], ["Si", 1.0, 0.5, 0.3731], ["Si", 0.1667, 0.8333, 0.3731], ["Si", 0.0, 0.0, 0.3731], ["Si", 0.1667, 0.3333, 0.3731], ["Si", 0.3333, 0.6667, 0.3731], ["Si", 0.3333, 0.1667, 0.3731], ["Si", 0.5, 0.5, 0.3731], ["Si", 0.6667, 0.8333, 0.3731], ["Si", 0.5, 1.0, 0.3731], ["Si", 0.6667, 0.3333, 0.3731], ["Si", 0.8333, 0.6667, 0.3731], ["Si", 0.8333, 0.1667, 0.3731], ["C", 0.1667, 0.6667, 0.3596], ["C", 0.3333, 0.0, 0.3596], ["C", 0.1667, 0.1667, 0.3596], ["C", 0.3333, 0.5, 0.3596], ["C", 0.5, 0.8333, 0.3596], ["C", 0.5, 0.3333, 0.3596], ["C", 0.6667, 0.6667, 0.3596], ["C", 0.8333, 0.0, 0.3596], ["C", 0.6667, 0.1667, 0.3596], ["C", 0.8333, 0.5, 0.3596], ["C", 0.0, 0.8333, 0.3596], ["C", 0.0, 0.3333, 0.3596], ["H", 0.1667, 0.6667, 0.3365], ["H", 0.3333, 0.0, 0.3365], ["H", 0.1667, 0.1667, 0.3365], ["H", 0.3333, 0.5, 0.3365], ["H", 0.5, 0.8333, 0.3365], ["H", 0.5, 0.3333, 0.3365], ["H", 0.6667, 0.6667, 0.3365], ["H", 0.8333, 0.0, 0.3365], ["H", 0.6667, 0.1667, 0.3365], ["H", 0.8333, 0.5, 0.3365], ["H", 0.0, 0.8333, 0.3365], ["H", 0.0, 0.3333, 0.3365], ["Si", 0.0051, 0.5039, 0.9984], ["Si", 0.1688, 0.8358, 0.0027], ["Si", 0.0073, 0.0042, 0.0002], ["Si", 0.17, 0.3429, 0.9983], ["Si", 0.3317, 0.6696, 0.002], ["Si", 0.3321, 0.1653, 0.0006], ["Si", 0.4983, 0.5004, 0.0018], ["Si", 0.6568, 0.8233, 0.9983], ["Si", 0.5051, 0.0047, 0.0012], ["Si", 0.6684, 0.3313, 0.9998], ["Si", 0.8363, 0.6759, 0.9995], ["Si", 0.8322, 0.1691, 0.0], ["C", 0.1649, 0.6686, 0.0148], ["C", 0.3371, 0.0025, 0.0143], ["C", 0.1691, 0.1729, 0.013], ["C", 0.3346, 0.5029, 0.0146], ["C", 0.5021, 0.8367, 0.0136], ["C", 0.5005, 0.3324, 0.0122], ["C", 0.6671, 0.6669, 0.0136], ["C", 0.8316, 0.9967, 0.0098], ["C", 0.6691, 0.1693, 0.0151], ["C", 0.8344, 0.5042, 0.0107], ["C", 0.0014, 0.8366, 0.0144], ["C", 0.9997, 0.3343, 0.0128], ["Si", 0.1659, 0.6665, 0.0548], ["Si", 0.3343, 0.0005, 0.0548], ["Si", 0.1671, 0.1683, 0.0541], ["Si", 0.333, 0.5, 0.0547], ["Si", 0.5009, 0.8341, 0.0544], ["Si", 0.4998, 0.3327, 0.0541], ["Si", 0.6669, 0.6672, 0.0544], ["Si", 0.8327, 0.9991, 0.0533], ["Si", 0.6673, 0.1674, 0.055], ["Si", 0.8338, 0.5009, 0.0534], ["Si", 0.9998, 0.8336, 0.0548], ["Si", 0.0001, 0.3337, 0.0537], ["C", 0.1667, 0.5, 0.0676], ["C", 0.3333, 0.8333, 0.0676], ["C", 0.1667, 1.0, 0.0676], ["C", 0.3333, 0.3333, 0.0676], ["C", 0.5, 0.6667, 0.0676], ["C", 0.5, 0.1667, 0.0676], ["C", 0.6667, 0.5, 0.0676], ["C", 0.8333, 0.8333, 0.0676], ["C", 0.6667, 1.0, 0.0676], ["C", 0.8333, 0.3333, 0.0676], ["C", 0.0, 0.6667, 0.0676], ["C", 0.0, 0.1667, 0.0676], ["Si", 0.1667, 0.5, 0.1084], ["Si", 0.3333, 0.8333, 0.1084], ["Si", 0.1667, 1.0, 0.1084], ["Si", 0.3333, 0.3333, 0.1084], ["Si", 0.5, 0.6667, 0.1084], ["Si", 0.5, 0.1667, 0.1084], ["Si", 0.6667, 0.5, 0.1084], ["Si", 0.8333, 0.8333, 0.1084], ["Si", 0.6667, 1.0, 0.1084], ["Si", 0.8333, 0.3333, 0.1084], ["Si", 0.0, 0.6667, 0.1084], ["Si", 0.0, 0.1667, 0.1084], ["C", 0.1667, 0.6667, 0.122], ["C", 0.3333, 0.0, 0.122], ["C", 0.1667, 0.1667, 0.122], ["C", 0.3333, 0.5, 0.122], ["C", 0.5, 0.8333, 0.122], ["C", 0.5, 0.3333, 0.122], ["C", 0.6667, 0.6667, 0.122], ["C", 0.8333, 0.0, 0.122], ["C", 0.6667, 0.1667, 0.122], ["C", 0.8333, 0.5, 0.122], ["C", 0.0, 0.8333, 0.122], ["C", 0.0, 0.3333, 0.122], ["Si", 0.1667, 0.6667, 0.1626], ["Si", 0.3333, 0.0, 0.1626], ["Si", 0.1667, 0.1667, 0.1626], ["Si", 0.3333, 0.5, 0.1626], ["Si", 0.5, 0.8333, 0.1626], ["Si", 0.5, 0.3333, 0.1626], ["Si", 0.6667, 0.6667, 0.1626], ["Si", 0.8333, 0.0, 0.1626], ["Si", 0.6667, 0.1667, 0.1626], ["Si", 0.8333, 0.5, 0.1626], ["Si", 0.0, 0.8333, 0.1626], ["Si", 0.0, 0.3333, 0.1626], ["C", 1.0, 0.5, 0.176], ["C", 0.1667, 0.8333, 0.176], ["C", 0.0, 0.0, 0.176], ["C", 0.1667, 0.3333, 0.176], ["C", 0.3333, 0.6667, 0.176], ["C", 0.3333, 0.1667, 0.176], ["C", 0.5, 0.5, 0.176], ["C", 0.6667, 0.8333, 0.176], ["C", 0.5, 1.0, 0.176], ["C", 0.6667, 0.3333, 0.176], ["C", 0.8333, 0.6667, 0.176], ["C", 0.8333, 0.1667, 0.176], ["Si", 1.0, 0.5, 0.2168], ["Si", 0.1667, 0.8333, 0.2168], ["Si", 0.0, 0.0, 0.2168], ["Si", 0.1667, 0.3333, 0.2168], ["Si", 0.3333, 0.6667, 0.2168], ["Si", 0.3333, 0.1667, 0.2168], ["Si", 0.5, 0.5, 0.2168], ["Si", 0.6667, 0.8333, 0.2168], ["Si", 0.5, 1.0, 0.2168], ["Si", 0.6667, 0.3333, 0.2168], ["Si", 0.8333, 0.6667, 0.2168], ["Si", 0.8333, 0.1667, 0.2168], ["C", 0.1667, 0.6667, 0.2304], ["C", 0.3333, 0.0, 0.2304], ["C", 0.1667, 0.1667, 0.2304], ["C", 0.3333, 0.5, 0.2304], ["C", 0.5, 0.8333, 0.2304], ["C", 0.5, 0.3333, 0.2304], ["C", 0.6667, 0.6667, 0.2304], ["C", 0.8333, 0.0, 0.2304], ["C", 0.6667, 0.1667, 0.2304], ["C", 0.8333, 0.5, 0.2304], ["C", 0.0, 0.8333, 0.2304], ["C", 0.0, 0.3333, 0.2304], ["H", 0.1667, 0.6667, 0.2534], ["H", 0.3333, 0.0, 0.2534], ["H", 0.1667, 0.1667, 0.2534], ["H", 0.3333, 0.5, 0.2534], ["H", 0.5, 0.8333, 0.2534], ["H", 0.5, 0.3333, 0.2534], ["H", 0.6667, 0.6667, 0.2534], ["H", 0.8333, 0.0, 0.2534], ["H", 0.6667, 0.1667, 0.2534], ["H", 0.8333, 0.5, 0.2534], ["H", 0.0, 0.8333, 0.2534], ["H", 0.0, 0.3333, 0.2534], ["O", 0.3251, 0.6734, 0.9681], ["O", 0.0534, 0.8585, 0.8283], ["Ti", 0.1388, 0.7789, 0.8997], ["P", 0.0821, 0.4374, 0.6462], ["O", 0.0933, 0.4374, 0.9085], ["O", 0.9891, 0.9465, 0.8726], ["Ti", 0.4841, 0.9596, 0.6651], ["O", 0.9235, 0.3299, 0.6595], ["P", 0.8317, 0.732, 0.9309], ["P", 0.595, 0.5283, 0.7438], ["P", 0.6654, 0.1631, 0.9505], ["O", 0.0438, 0.6083, 0.8791], ["Ti", 0.8817, 0.1398, 0.8017], ["O", 0.377, 0.1594, 0.6798], ["O", 0.9724, 0.9442, 0.7374], ["O", 0.5302, 0.0288, 0.9656], ["O", 0.2131, 0.7124, 0.923], ["O", 0.126, 0.459, 0.8551], ["O", 0.2137, 0.1173, 0.8438], ["O", 0.172, 0.9728, 0.9212], ["O", 0.8129, 0.9657, 0.7745], ["P", 0.443, 0.9892, 0.8615], ["O", 0.7659, 0.1306, 0.8333], ["O", 0.3266, 0.8524, 0.781], ["P", 0.543, 0.4876, 0.6799], ["P", 0.5138, 0.692, 0.6414], ["P", 0.8156, 0.9373, 0.743], ["O", 0.6633, 0.6274, 0.9261], ["O", 0.1627, 0.1978, 0.7258], ["O", 0.7143, 0.7742, 0.8741], ["O", 0.5577, 0.6364, 0.6699], ["O", 0.1232, 0.8285, 0.6237], ["O", 0.452, 0.0117, 0.706], ["P", 0.841, 0.2246, 0.737], ["Ti", 0.1895, 0.5355, 0.9418], ["P", 0.314, 0.0009, 0.6947], ["O", 0.5053, 0.5478, 0.6238], ["O", 0.0444, 0.0075, 0.9649], ["O", 0.999, 0.3332, 0.8084], ["P", 0.2964, 0.2151, 0.6595], ["O", 0.8077, 0.2056, 0.7688], ["P", 0.4088, 0.8395, 0.8087], ["O", 0.3059, 0.6948, 0.8231], ["O", 0.6516, 0.8126, 0.6242], ["O", 0.5268, 0.6168, 0.7599], ["O", 0.0328, 0.517, 0.6239], ["O", 0.488, 0.9946, 0.6252], ["O", 0.8362, 0.0788, 0.7257], ["O", 0.5028, 0.5052, 0.9663], ["O", 0.1798, 0.3718, 0.9641], ["O", 0.342, 0.4663, 0.8029], ["O", 0.814, 0.1471, 0.6226], ["P", 0.5384, 0.6302, 0.9443], ["O", 0.8523, 0.6853, 0.623], ["O", 0.1336, 0.3512, 0.6256], ["O", 0.5461, 0.9354, 0.8705], ["O", 0.1832, 0.5191, 0.6687], ["O", 0.1937, 0.7629, 0.7341], ["O", 0.8595, 0.8824, 0.9207], ["O", 0.7437, 0.5626, 0.7434], ["P", 0.1255, 0.2899, 0.7479], ["O", 0.6648, 0.3005, 0.9643], ["O", 0.0703, 0.2022, 0.7743], ["O", 0.141, 0.1502, 0.6622], ["O", 0.4152, 0.5986, 0.9255], ["O", 0.7205, 0.3202, 0.626], ["P", 0.3968, 0.4734, 0.774], ["O", 0.8729, 0.3367, 0.8772], ["O", 0.3816, 0.3802, 0.6681], ["O", 0.8451, 0.7182, 0.9644], ["O", 0.709, 0.8098, 0.7272], ["Ti", 0.7216, 0.1371, 0.8693], ["O", 0.3128, 0.1356, 0.9646], ["O", 0.5028, 0.8067, 0.6631], ["O", 0.4751, 0.3867, 0.7625], ["O", 0.4005, 0.9592, 0.8287], ["O", 0.0282, 0.5138, 0.9641], ["P", 0.1763, 0.996, 0.9524], ["O", 0.9578, 0.0378, 0.8244], ["O", 0.9796, 0.9551, 0.6235], ["O", 0.3488, 0.1988, 0.6281], ["O", 0.6695, 0.1374, 0.6665], ["O", 0.369, 0.6695, 0.6243], ["O", 0.5135, 0.4911, 0.7129], ["O", 0.272, 0.4351, 0.7501], ["O", 0.0594, 0.7672, 0.7787], ["P", 0.9665, 0.7188, 0.8079], ["O", 0.2793, 0.8992, 0.6689], ["O", 0.2269, 0.0594, 0.7634], ["O", 0.9761, 0.8158, 0.6694], ["O", 0.7736, 0.2798, 0.7175], ["O", 0.1462, 0.588, 0.7762], ["P", 0.1813, 0.7382, 0.7651], ["O", 0.2971, 0.9129, 0.8774], ["O", 0.8292, 0.0488, 0.8866], ["P", 0.0633, 0.0051, 0.8403], ["P", 0.8344, 0.9095, 0.8847], ["O", 0.6522, 0.4534, 0.6707], ["O", 0.816, 0.6779, 0.8035], ["P", 0.1378, 0.0441, 0.7387], ["O", 0.6185, 0.7766, 0.9627], ["O", 0.1817, 0.9845, 0.7108], ["O", 0.5434, 0.1534, 0.8649], ["O", 0.1714, 0.8616, 0.9675], ["O", 0.5567, 0.8766, 0.8019], ["O", 0.0223, 0.3329, 0.7334], ["O", 0.8029, 0.1664, 0.9646], ["P", 0.0311, 0.4559, 0.8795], ["P", 0.9834, 0.8216, 0.6385], ["O", 0.0028, 0.6063, 0.8209], ["Ti", 0.1198, 0.5219, 0.8157], ["P", 0.7745, 0.2335, 0.6446], ["O", 0.9272, 0.69, 0.916], ["O", 0.6622, 0.1572, 0.9193]]}, "structure_after_r2scan": {"lattice_angstrom": [[9.228, 5.328, 0.0], [-9.228, 5.328, 0.0], [0.0, 0.0, 46.451]], "sites_fractional": [["Si", 0.0058, 0.5044, 0.589], ["Si", 0.1602, 0.8338, 0.5893], ["Si", 0.9965, 0.9933, 0.5893], ["Si", 0.1593, 0.3359, 0.5907], ["Si", 0.3401, 0.6677, 0.5895], ["Si", 0.3352, 0.1724, 0.5935], ["Si", 0.5008, 0.5063, 0.5898], ["Si", 0.6654, 0.8306, 0.5886], ["Si", 0.496, 0.9968, 0.5904], ["Si", 0.6761, 0.3311, 0.5911], ["Si", 0.8338, 0.6681, 0.5879], ["Si", 0.8288, 0.1621, 0.5875], ["C", 0.1722, 0.6712, 0.5769], ["C", 0.3305, 0.0031, 0.5782], ["C", 0.1654, 0.1684, 0.5794], ["C", 0.3294, 0.4964, 0.5761], ["C", 0.5012, 0.8344, 0.5756], ["C", 0.5054, 0.3362, 0.5797], ["C", 0.6673, 0.6665, 0.575], ["C", 0.8329, 0.998, 0.5763], ["C", 0.663, 0.1633, 0.5757], ["C", 0.8359, 0.5005, 0.5769], ["C", 0.9985, 0.8326, 0.5738], ["C", 0.9956, 0.3327, 0.5757], ["Si", 0.1682, 0.6679, 0.5359], ["Si", 0.3326, 0.0009, 0.5366], ["Si", 0.1669, 0.1671, 0.5368], ["Si", 0.3322, 0.499, 0.5358], ["Si", 0.5001, 0.8336, 0.5355], ["Si", 0.5012, 0.3336, 0.5369], ["Si", 0.6667, 0.6666, 0.5352], ["Si", 0.8329, 0.999, 0.5355], ["Si", 0.6654, 0.166, 0.5355], ["Si", 0.8335, 0.4997, 0.5358], ["Si", 0.9997, 0.8333, 0.5346], ["Si", 0.9994, 0.3334, 0.5354], ["C", 0.1667, 0.5, 0.5223], ["C", 0.3333, 0.8333, 0.5223], ["C", 0.1667, 1.0, 0.5223], ["C", 0.3333, 0.3333, 0.5223], ["C", 0.5, 0.6667, 0.5223], ["C", 0.5, 0.1667, 0.5223], ["C", 0.6667, 0.5, 0.5223], ["C", 0.8333, 0.8333, 0.5223], ["C", 0.6667, 1.0, 0.5223], ["C", 0.8333, 0.3333, 0.5223], ["C", 0.0, 0.6667, 0.5223], ["C", 0.0, 0.1667, 0.5223], ["Si", 0.1667, 0.5, 0.4815], ["Si", 0.3333, 0.8333, 0.4815], ["Si", 0.1667, 1.0, 0.4815], ["Si", 0.3333, 0.3333, 0.4815], ["Si", 0.5, 0.6667, 0.4815], ["Si", 0.5, 0.1667, 0.4815], ["Si", 0.6667, 0.5, 0.4815], ["Si", 0.8333, 0.8333, 0.4815], ["Si", 0.6667, 1.0, 0.4815], ["Si", 0.8333, 0.3333, 0.4815], ["Si", 0.0, 0.6667, 0.4815], ["Si", 0.0, 0.1667, 0.4815], ["C", 0.1667, 0.6667, 0.468], ["C", 0.3333, 0.0, 0.468], ["C", 0.1667, 0.1667, 0.468], ["C", 0.3333, 0.5, 0.468], ["C", 0.5, 0.8333, 0.468], ["C", 0.5, 0.3333, 0.468], ["C", 0.6667, 0.6667, 0.468], ["C", 0.8333, 0.0, 0.468], ["C", 0.6667, 0.1667, 0.468], ["C", 0.8333, 0.5, 0.468], ["C", 0.0, 0.8333, 0.468], ["C", 0.0, 0.3333, 0.468], ["Si", 0.1667, 0.6667, 0.4273], ["Si", 0.3333, 0.0, 0.4273], ["Si", 0.1667, 0.1667, 0.4273], ["Si", 0.3333, 0.5, 0.4273], ["Si", 0.5, 0.8333, 0.4273], ["Si", 0.5, 0.3333, 0.4273], ["Si", 0.6667, 0.6667, 0.4273], ["Si", 0.8333, 0.0, 0.4273], ["Si", 0.6667, 0.1667, 0.4273], ["Si", 0.8333, 0.5, 0.4273], ["Si", 0.0, 0.8333, 0.4273], ["Si", 0.0, 0.3333, 0.4273], ["C", 1.0, 0.5, 0.4139], ["C", 0.1667, 0.8333, 0.4139], ["C", 0.0, 0.0, 0.4139], ["C", 0.1667, 0.3333, 0.4139], ["C", 0.3333, 0.6667, 0.4139], ["C", 0.3333, 0.1667, 0.4139], ["C", 0.5, 0.5, 0.4139], ["C", 0.6667, 0.8333, 0.4139], ["C", 0.5, 1.0, 0.4139], ["C", 0.6667, 0.3333, 0.4139], ["C", 0.8333, 0.6667, 0.4139], ["C", 0.8333, 0.1667, 0.4139], ["Si", 1.0, 0.5, 0.3731], ["Si", 0.1667, 0.8333, 0.3731], ["Si", 0.0, 0.0, 0.3731], ["Si", 0.1667, 0.3333, 0.3731], ["Si", 0.3333, 0.6667, 0.3731], ["Si", 0.3333, 0.1667, 0.3731], ["Si", 0.5, 0.5, 0.3731], ["Si", 0.6667, 0.8333, 0.3731], ["Si", 0.5, 1.0, 0.3731], ["Si", 0.6667, 0.3333, 0.3731], ["Si", 0.8333, 0.6667, 0.3731], ["Si", 0.8333, 0.1667, 0.3731], ["C", 0.1667, 0.6667, 0.3596], ["C", 0.3333, 0.0, 0.3596], ["C", 0.1667, 0.1667, 0.3596], ["C", 0.3333, 0.5, 0.3596], ["C", 0.5, 0.8333, 0.3596], ["C", 0.5, 0.3333, 0.3596], ["C", 0.6667, 0.6667, 0.3596], ["C", 0.8333, 0.0, 0.3596], ["C", 0.6667, 0.1667, 0.3596], ["C", 0.8333, 0.5, 0.3596], ["C", 0.0, 0.8333, 0.3596], ["C", 0.0, 0.3333, 0.3596], ["H", 0.1667, 0.6667, 0.3365], ["H", 0.3333, 0.0, 0.3365], ["H", 0.1667, 0.1667, 0.3365], ["H", 0.3333, 0.5, 0.3365], ["H", 0.5, 0.8333, 0.3365], ["H", 0.5, 0.3333, 0.3365], ["H", 0.6667, 0.6667, 0.3365], ["H", 0.8333, 0.0, 0.3365], ["H", 0.6667, 0.1667, 0.3365], ["H", 0.8333, 0.5, 0.3365], ["H", 0.0, 0.8333, 0.3365], ["H", 0.0, 0.3333, 0.3365], ["Si", 0.0045, 0.5013, 0.9984], ["Si", 0.1681, 0.8334, 0.0025], ["Si", 0.0063, 0.0016, 0.9999], ["Si", 0.1694, 0.3402, 0.9985], ["Si", 0.3313, 0.6675, 0.0018], ["Si", 0.3311, 0.1629, 0.0003], ["Si", 0.4975, 0.4983, 0.0018], ["Si", 0.6563, 0.8205, 0.998], ["Si", 0.5044, 0.0023, 0.0011], ["Si", 0.6677, 0.3293, 0.9996], ["Si", 0.8355, 0.6725, 0.9995], ["Si", 0.832, 0.1673, 0.0001], ["C", 0.1646, 0.6668, 0.0148], ["C", 0.3367, 0.0006, 0.0143], ["C", 0.1683, 0.1703, 0.0131], ["C", 0.3344, 0.501, 0.0149], ["C", 0.5019, 0.8348, 0.0135], ["C", 0.4997, 0.3303, 0.0122], ["C", 0.6668, 0.6647, 0.0138], ["C", 0.8312, 0.9949, 0.0097], ["C", 0.6685, 0.1673, 0.0152], ["C", 0.8338, 0.5017, 0.0109], ["C", 0.0004, 0.8342, 0.0145], ["C", 0.9991, 0.3321, 0.0131], ["Si", 0.1658, 0.6663, 0.0546], ["Si", 0.3343, 0.0001, 0.0545], ["Si", 0.167, 0.1679, 0.0538], ["Si", 0.333, 0.4998, 0.0545], ["Si", 0.5008, 0.8337, 0.0541], ["Si", 0.4996, 0.3321, 0.0539], ["Si", 0.6667, 0.6668, 0.0542], ["Si", 0.8326, 0.9985, 0.0531], ["Si", 0.6672, 0.1671, 0.0548], ["Si", 0.8336, 0.5003, 0.0532], ["Si", 0.9997, 0.8332, 0.0545], ["Si", 0.9999, 0.3332, 0.0536], ["C", 0.1667, 0.5, 0.0676], ["C", 0.3333, 0.8333, 0.0676], ["C", 0.1667, 1.0, 0.0676], ["C", 0.3333, 0.3333, 0.0676], ["C", 0.5, 0.6667, 0.0676], ["C", 0.5, 0.1667, 0.0676], ["C", 0.6667, 0.5, 0.0676], ["C", 0.8333, 0.8333, 0.0676], ["C", 0.6667, 1.0, 0.0676], ["C", 0.8333, 0.3333, 0.0676], ["C", 0.0, 0.6667, 0.0676], ["C", 0.0, 0.1667, 0.0676], ["Si", 0.1667, 0.5, 0.1084], ["Si", 0.3333, 0.8333, 0.1084], ["Si", 0.1667, 1.0, 0.1084], ["Si", 0.3333, 0.3333, 0.1084], ["Si", 0.5, 0.6667, 0.1084], ["Si", 0.5, 0.1667, 0.1084], ["Si", 0.6667, 0.5, 0.1084], ["Si", 0.8333, 0.8333, 0.1084], ["Si", 0.6667, 1.0, 0.1084], ["Si", 0.8333, 0.3333, 0.1084], ["Si", 0.0, 0.6667, 0.1084], ["Si", 0.0, 0.1667, 0.1084], ["C", 0.1667, 0.6667, 0.122], ["C", 0.3333, 0.0, 0.122], ["C", 0.1667, 0.1667, 0.122], ["C", 0.3333, 0.5, 0.122], ["C", 0.5, 0.8333, 0.122], ["C", 0.5, 0.3333, 0.122], ["C", 0.6667, 0.6667, 0.122], ["C", 0.8333, 0.0, 0.122], ["C", 0.6667, 0.1667, 0.122], ["C", 0.8333, 0.5, 0.122], ["C", 0.0, 0.8333, 0.122], ["C", 0.0, 0.3333, 0.122], ["Si", 0.1667, 0.6667, 0.1626], ["Si", 0.3333, 0.0, 0.1626], ["Si", 0.1667, 0.1667, 0.1626], ["Si", 0.3333, 0.5, 0.1626], ["Si", 0.5, 0.8333, 0.1626], ["Si", 0.5, 0.3333, 0.1626], ["Si", 0.6667, 0.6667, 0.1626], ["Si", 0.8333, 0.0, 0.1626], ["Si", 0.6667, 0.1667, 0.1626], ["Si", 0.8333, 0.5, 0.1626], ["Si", 0.0, 0.8333, 0.1626], ["Si", 0.0, 0.3333, 0.1626], ["C", 1.0, 0.5, 0.176], ["C", 0.1667, 0.8333, 0.176], ["C", 0.0, 0.0, 0.176], ["C", 0.1667, 0.3333, 0.176], ["C", 0.3333, 0.6667, 0.176], ["C", 0.3333, 0.1667, 0.176], ["C", 0.5, 0.5, 0.176], ["C", 0.6667, 0.8333, 0.176], ["C", 0.5, 1.0, 0.176], ["C", 0.6667, 0.3333, 0.176], ["C", 0.8333, 0.6667, 0.176], ["C", 0.8333, 0.1667, 0.176], ["Si", 1.0, 0.5, 0.2168], ["Si", 0.1667, 0.8333, 0.2168], ["Si", 0.0, 0.0, 0.2168], ["Si", 0.1667, 0.3333, 0.2168], ["Si", 0.3333, 0.6667, 0.2168], ["Si", 0.3333, 0.1667, 0.2168], ["Si", 0.5, 0.5, 0.2168], ["Si", 0.6667, 0.8333, 0.2168], ["Si", 0.5, 1.0, 0.2168], ["Si", 0.6667, 0.3333, 0.2168], ["Si", 0.8333, 0.6667, 0.2168], ["Si", 0.8333, 0.1667, 0.2168], ["C", 0.1667, 0.6667, 0.2304], ["C", 0.3333, 0.0, 0.2304], ["C", 0.1667, 0.1667, 0.2304], ["C", 0.3333, 0.5, 0.2304], ["C", 0.5, 0.8333, 0.2304], ["C", 0.5, 0.3333, 0.2304], ["C", 0.6667, 0.6667, 0.2304], ["C", 0.8333, 0.0, 0.2304], ["C", 0.6667, 0.1667, 0.2304], ["C", 0.8333, 0.5, 0.2304], ["C", 0.0, 0.8333, 0.2304], ["C", 0.0, 0.3333, 0.2304], ["H", 0.1667, 0.6667, 0.2534], ["H", 0.3333, 0.0, 0.2534], ["H", 0.1667, 0.1667, 0.2534], ["H", 0.3333, 0.5, 0.2534], ["H", 0.5, 0.8333, 0.2534], ["H", 0.5, 0.3333, 0.2534], ["H", 0.6667, 0.6667, 0.2534], ["H", 0.8333, 0.0, 0.2534], ["H", 0.6667, 0.1667, 0.2534], ["H", 0.8333, 0.5, 0.2534], ["H", 0.0, 0.8333, 0.2534], ["H", 0.0, 0.3333, 0.2534], ["O", 0.3253, 0.6707, 0.9681], ["O", 0.0521, 0.8268, 0.8302], ["Ti", 0.1347, 0.767, 0.8993], ["P", 0.0819, 0.4368, 0.6464], ["O", 0.0934, 0.4282, 0.9092], ["O", 0.9842, 0.9215, 0.8731], ["Ti", 0.487, 0.9563, 0.6647], ["O", 0.9228, 0.3302, 0.6599], ["P", 0.8295, 0.72, 0.9309], ["P", 0.6142, 0.5924, 0.7421], ["P", 0.6661, 0.1612, 0.9505], ["O", 0.0439, 0.5949, 0.8794], ["Ti", 0.8858, 0.1176, 0.804], ["O", 0.3717, 0.1526, 0.6814], ["O", 0.9515, 0.9019, 0.7331], ["O", 0.531, 0.0269, 0.9656], ["O", 0.2074, 0.7033, 0.9237], ["O", 0.1366, 0.4485, 0.8562], ["O", 0.21, 0.0876, 0.8442], ["O", 0.1693, 0.9676, 0.921], ["O", 0.8038, 0.9092, 0.7759], ["P", 0.4438, 0.9728, 0.8618], ["O", 0.7645, 0.1082, 0.8338], ["O", 0.3011, 0.8295, 0.7825], ["P", 0.5475, 0.4875, 0.681], ["P", 0.5157, 0.6892, 0.6412], ["P", 0.8068, 0.8971, 0.7447], ["O", 0.6608, 0.6169, 0.9265], ["O", 0.1466, 0.1578, 0.7247], ["O", 0.708, 0.7583, 0.8753], ["O", 0.5639, 0.635, 0.6689], ["O", 0.1191, 0.8259, 0.6237], ["O", 0.4441, 0.9943, 0.7055], ["P", 0.8166, 0.1742, 0.7383], ["Ti", 0.1878, 0.5298, 0.942], ["P", 0.3103, 0.9899, 0.6937], ["O", 0.5037, 0.5442, 0.6237], ["O", 0.0433, 0.0036, 0.9648], ["O", 0.0065, 0.3028, 0.8103], ["P", 0.2979, 0.2134, 0.6605], ["O", 0.7992, 0.162, 0.7703], ["P", 0.4029, 0.8269, 0.8075], ["O", 0.3162, 0.6815, 0.8228], ["O", 0.6525, 0.8107, 0.624], ["O", 0.4917, 0.6004, 0.7602], ["O", 0.0327, 0.516, 0.6241], ["O", 0.4913, 0.9911, 0.6249], ["O", 0.7985, 0.0183, 0.7268], ["O", 0.5007, 0.5002, 0.9665], ["O", 0.179, 0.3671, 0.9645], ["O", 0.3033, 0.4488, 0.7997], ["O", 0.8144, 0.1475, 0.6229], ["P", 0.5371, 0.6241, 0.9441], ["O", 0.8491, 0.6831, 0.6231], ["O", 0.1318, 0.3496, 0.6258], ["O", 0.5463, 0.919, 0.8711], ["O", 0.184, 0.5181, 0.6688], ["O", 0.167, 0.7341, 0.7355], ["O", 0.8593, 0.8706, 0.9211], ["O", 0.7254, 0.5637, 0.7519], ["P", 0.1086, 0.2524, 0.7462], ["O", 0.6641, 0.298, 0.9642], ["O", 0.0554, 0.1647, 0.7726], ["O", 0.1425, 0.1505, 0.6622], ["O", 0.4133, 0.5931, 0.9257], ["O", 0.7217, 0.3211, 0.6259], ["P", 0.3726, 0.4405, 0.7727], ["O", 0.8786, 0.3229, 0.8766], ["O", 0.3854, 0.3773, 0.6695], ["O", 0.8438, 0.7105, 0.9646], ["O", 0.6876, 0.7573, 0.7291], ["Ti", 0.7229, 0.1229, 0.8695], ["O", 0.3109, 0.1319, 0.9644], ["O", 0.505, 0.8027, 0.6634], ["O", 0.4409, 0.3545, 0.766], ["O", 0.397, 0.9414, 0.8293], ["O", 0.0262, 0.5084, 0.9642], ["P", 0.1747, 0.9922, 0.952], ["O", 0.9549, 0.0059, 0.8244], ["O", 0.9763, 0.9531, 0.6238], ["O", 0.3516, 0.1971, 0.629], ["O", 0.6677, 0.1388, 0.6663], ["O", 0.3712, 0.6687, 0.6244], ["O", 0.5227, 0.5045, 0.7133], ["O", 0.2458, 0.402, 0.747], ["O", 0.0288, 0.7209, 0.7807], ["P", 0.9596, 0.6757, 0.8125], ["O", 0.284, 0.9006, 0.6662], ["O", 0.1935, 0.0081, 0.7634], ["O", 0.9722, 0.8134, 0.6694], ["O", 0.7387, 0.2204, 0.7197], ["O", 0.1402, 0.5621, 0.7764], ["P", 0.1591, 0.7085, 0.7665], ["O", 0.2998, 0.8998, 0.8785], ["O", 0.8314, 0.0351, 0.8864], ["P", 0.0602, 0.9743, 0.8408], ["P", 0.8315, 0.8934, 0.8847], ["O", 0.6554, 0.4513, 0.6719], ["O", 0.8053, 0.6221, 0.8135], ["P", 0.1189, 0.0049, 0.7374], ["O", 0.6175, 0.7708, 0.9627], ["O", 0.1733, 0.9557, 0.7095], ["O", 0.5442, 0.1371, 0.8649], ["O", 0.1704, 0.8587, 0.9674], ["O", 0.5491, 0.8741, 0.7974], ["O", 0.9924, 0.2761, 0.7309], ["O", 0.8035, 0.1654, 0.9648], ["P", 0.0351, 0.4445, 0.8793], ["P", 0.9801, 0.8195, 0.6385], ["O", 0.0195, 0.5784, 0.8232], ["Ti", 0.143, 0.498, 0.8153], ["P", 0.7745, 0.2339, 0.6446], ["O", 0.9237, 0.6743, 0.9166], ["O", 0.6647, 0.1535, 0.9194]]}, "definitions": "The barrier for holes is the channel's valence edge less the insulator's, and that for electrons is the insulator's conduction edge less the channel's. By our own rule, the glass's valence edge passes over one filled level for every 20 anions, which in oxides usually puts it 0.2 to 0.7 eV under the highest, and with nitrogen can put it further. Its conduction edge passes over up to as many empty levels that are spread over fewer than ten atoms.", "run_times": ["r²SCAN and HSE06 on the channel's crystal (8 atoms): 8 s on 16 vCPUs (Intel Xeon).", "melt, quench and vibrations of the glass with PET-MAD, 6 runs (102 atoms): 965 to 1,821 s each on 4 vCPUs (AMD EPYC, Intel Xeon).", "r²SCAN relaxation of the glass in the DFT code, 6 runs (102 atoms): 288 to 1,166 s each on 16 vCPUs (AMD EPYC, Intel Xeon).", "levels of the glass in the DFT code, once with HSE06 and twice with dielectric-dependent PBE0, 6 runs (102 atoms): 188 to 646 s each on 16 vCPUs (AMD EPYC, Intel Xeon).", "melt and quench of the insulator on the channel with PET-MAD, 10 runs (282 atoms): 1,175 to 1,915 s each on 16 vCPUs (AMD EPYC).", "r²SCAN relaxation of the stack in the DFT code, 10 runs (378 atoms): 286 to 850 s each on 16 vCPUs (AMD EPYC, Intel Xeon)."]}